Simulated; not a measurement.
{"series": "Pt(PF3)4*, on the clean faces of conductors", "what_changes": "the face", "about": "These values are gathered from the members' own records, and the series may have further members that aren't given here. A pair of members is compared in the methods that have both. The methods disagree on it if two put it in opposite orders, each by more than any stated margin, and it's otherwise too close to tell if one is within that margin. Signs are counted likewise. A percentage is null where the mean size is within the margin. Agreement between methods doesn't show that they're right.", "quantities": [{"quantity": "the energy of Pt(PF3)4(g) → Pt(PF3)4*, in eV", "methods_and_checks": ["Plane-wave PAW DFT. rev-vdW-DF2 made the structures and vibrations, from starts that learned potentials proposed, and r²SCAN+rVV10, optB88-vdW and RPBE are single points on those structures. optB88-vdW is close kin to rev-vdW-DF2, so their agreement shows little, and RPBE has no dispersion, so it binds large fragments too weakly. A star marks what is adsorbed. Each fragment is alone in its cell on a clean face, where a film that grows is crowded and rough. Energies are electronic, with no zero-point energy unless they say so. Against 9 binding energies of H, O and small molecules on Ru, Rh and Ir, derived from measurements, the mean absolute error was 0.33 eV (29% of the mean size) in rev-vdW-DF2, 0.49 (43%) in r²SCAN+rVV10, 0.33 (29%) in optB88-vdW and 0.29 (25%) in RPBE. In rev-vdW-DF2, all of them were too strong. RPBE's error is mostly that of NH₃ and two alkanes, which it binds too weakly or not at all. In rev-vdW-DF2, 7 differences between them of over 0.2 eV (0.61 on average) were 25% off, and 100% had the right sign. So rev-vdW-DF2 missed our pass mark (0.2 eV and 25%, with differences under 50% off and 85% right in sign). Trends between faces are barely tested. No measured case had a halogen, a precursor or a large ligand, or was on Mo or a compound. In all 26 whole reactions that were checked against tabulated enthalpies (of metal halides, carbonyls and RuO₄), all four methods put the way from the gaseous precursor to the film too far uphill, by a mean 1.6 to 1.9 eV a molecule (47% to 57% of the mean size). Their spread doesn't show this error, and how it's shared among the steps is unknown."], "members": [{"member": "Pt(111)", "rev-vdW-DF2": -0.57, "r²SCAN+rVV10": -0.85, "optB88-vdW": -0.8, "RPBE": 0.34}, {"member": "PtSi(011)", "rev-vdW-DF2": -0.52, "r²SCAN+rVV10": -0.66, "optB88-vdW": -0.73, "RPBE": 0.27}], "agreement": {"margin": 0.05, "all methods but RPBE": {"on_each_member's_sign": {"agree": 2, "disagree": 0}, "on_each_pair's_order": {"agree": 0, "disagree": 0, "too_close_to_tell": 1}}, "all methods": {"on_each_member's_sign": {"agree": 0, "disagree": 2}, "on_each_pair's_order": {"agree": 0, "disagree": 1}}, "r²SCAN+rVV10 against rev-vdW-DF2": {"on_each_member's_sign": {"agree": 2, "disagree": 0}, "on_each_pair's_order": {"agree": 0, "disagree": 0, "too_close_to_tell": 1}, "mean_difference": -0.21, "mean_absolute_difference_as_percent_of_the_mean_size": 38.5, "mean_absolute_difference_in_changes_between_members_as_percent_of_their_mean_size": null}, "optB88-vdW against rev-vdW-DF2": {"on_each_member's_sign": {"agree": 2, "disagree": 0}, "on_each_pair's_order": {"agree": 0, "disagree": 0, "too_close_to_tell": 1}, "mean_difference": -0.22, "mean_absolute_difference_as_percent_of_the_mean_size": 40.4, "mean_absolute_difference_in_changes_between_members_as_percent_of_their_mean_size": null}, "RPBE against rev-vdW-DF2": {"on_each_member's_sign": {"agree": 0, "disagree": 2}, "on_each_pair's_order": {"agree": 0, "disagree": 0, "too_close_to_tell": 1}, "mean_difference": 0.85, "mean_absolute_difference_as_percent_of_the_mean_size": 156.0, "mean_absolute_difference_in_changes_between_members_as_percent_of_their_mean_size": null}}}]}